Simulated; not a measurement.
{"material": "amorphous Hf₀.₇Sm₀.₃O₁.₈₅ on 4H-SiC", "family": "amorphous insulators on GaN and silicon carbide", "design": {"channel": "4H-SiC", "host": "Hf", "guest": "Sm", "share": 0.3, "nitrogen": 0}, "what": "one cell of amorphous Hf₀.₇Sm₀.₃O₁.₈₅", "formula": "Hf24Sm10O63", "method": "Quenched from the melt with the learned potential PET-MAD, which also gave the vibrations, and relaxed with its cell in r²SCAN (our DFT code). The gap with vibrations is from one snapshot, so its difference from the gap at rest is noisy. A gap is at Γ. It passes over one filled level for every 20 anions, and up to as many empty ones that are spread over fewer than ten atoms. The optical permittivity is from r²SCAN in VASP.", "check_against_measurements": {"summary": "Barriers for holes were compared with 18 photoemission values from three groups, mostly of simple oxides on GaN. A change of insulator within one group's values was 0.63 eV off, against 1.03 eV for predicting no change, but among the metal oxides alone it was hardly better than predicting no change. Barriers for electrons failed the same check (1.6 eV off, no better than no change), and oxynitrides, the interface's own dipole and the other properties are unchecked.", "properties": {"barrier for holes": {"bar": "missed, with an error in a change of 0.63 eV, where 0.5 was allowed and predicting no change gives 1.03", "least_change_taken_as_resolved": "0.65 eV"}}, "failed": {"barrier for electrons": "an error in a change of 1.63 eV, against a bar of 0.50 and 1.60 for predicting no change"}}, "known_limit": "Against 12 measured cases on GaN and SiC, ten of this method's conduction edges were within about 0.8 eV, as often high as low. MgO's was about 3 eV too low, and that of an oxide of Al and Ti 1.5 eV too high. So a change in the barrier for electrons between insulators was no better than predicting none. Where our DFT code holds a lanthanide's 4f shell in the core, it uses pslibrary's PAW files with an added f projector. That projector was set by agreement with VASP, so a repeat in VASP isn't wholly independent.", "caveats": ["The learned potential treated Sm as Y. DFT has Sm with its 4f shell in the core, so the edges leave out any 4f levels.", "By our own rule, a cell is partly crystallised if its cations' strongest Bragg peak is over half a perfect crystal's. Glassy ones have 0.15 to 0.4 of it, and some lie between.", "The hybrid's gaps of these glasses can miss those of real films by about 2 eV either way. Silica's is 9.9 eV against a measured 8.9 (Afanas'ev and Stesmans, 2000), and MgO's barriers on GaN are 2.3 eV for holes and 0.1 for electrons, against a measured 1.2 and 2.8 (Supardan and colleagues, 2019)."], "quench_ps": 14.1, "partly_crystallised": false, "density_g_cm3": 8.398, "optical_permittivity_zz": 4.03, "gap_ev": {"r2scan": 4.463, "hse06": 5.47, "dielectric_dependent_pbe0": 6.202, "dielectric_dependent_pbe0_with_vibrations": 5.924}, "cations": {"Hf": {"anions_around": 6.125, "median_bond_angstrom": 2.104}, "Sm": {"anions_around": 7.1, "median_bond_angstrom": 2.389}}, "largest_force_left_ev_angstrom": 0.034, "structure_from_learned_potential": {"lattice_angstrom": [[10.98, 0.0, 0.0], [0.0, 10.98, 0.0], [0.0, 0.0, 10.98]], "sites_fractional": [["O", 0.8458, 0.9025, 0.4721], ["O", 0.7183, 0.3235, 0.6191], ["O", 0.2026, 0.3043, 0.2271], ["O", 0.4134, 0.1381, 0.929], ["Hf", 0.4029, 0.6813, 0.2148], ["O", 0.3965, 0.2487, 0.4673], ["O", 0.2387, 0.055, 0.1808], ["Hf", 0.2768, 0.0441, 0.8259], ["Hf", 0.591, 0.8647, 0.3306], ["O", 0.5003, 0.693, 0.6978], ["O", 0.3148, 0.7927, 0.5601], ["Hf", 0.7185, 0.0941, 0.0666], ["O", 0.6777, 0.4833, 0.1824], ["O", 0.3848, 0.5994, 0.8827], ["O", 0.2445, 0.5874, 0.0925], ["Hf", 0.5354, 0.3295, 0.5666], ["O", 0.9768, 0.9572, 0.6648], ["O", 0.8856, 0.0289, 0.0551], ["Hf", 0.1663, 0.9105, 0.2944], ["Sm", 0.0547, 0.1396, 0.1268], ["O", 0.0493, 0.5086, 0.2321], ["O", 0.9227, 0.3035, 0.3011], ["Sm", 0.0267, 0.9059, 0.9238], ["O", 0.1918, 0.6124, 0.7028], ["Sm", 0.6064, 0.5341, 0.9982], ["Hf", 0.8123, 0.3144, 0.4567], ["Sm", 0.8728, 0.4219, 0.1348], ["O", 0.8382, 0.5137, 0.7251], ["Hf", 0.302, 0.4174, 0.1194], ["O", 0.1542, 0.2221, 0.4389], ["O", 0.9953, 0.7514, 0.3028], ["O", 0.4468, 0.1909, 0.2062], ["O", 0.2704, 0.0752, 0.6304], ["Hf", 0.8886, 0.6127, 0.8908], ["Hf", 0.081, 0.3885, 0.364], ["Sm", 0.8615, 0.6743, 0.4299], ["Sm", 0.4766, 0.7772, 0.8813], ["O", 0.3699, 0.3967, 0.6508], ["Hf", 0.6489, 0.5911, 0.6932], ["O", 0.924, 0.4637, 0.4776], ["O", 0.0873, 0.3354, 0.6673], ["Sm", 0.8717, 0.8938, 0.2265], ["Hf", 0.575, 0.0706, 0.8125], ["Hf", 0.077, 0.2895, 0.8629], ["Hf", 0.2083, 0.5805, 0.8883], ["O", 0.2454, 0.2292, 0.7882], ["O", 0.1686, 0.4822, 0.4937], ["O", 0.7011, 0.9671, 0.7396], ["O", 0.4379, 0.9539, 0.7501], ["O", 0.3381, 0.9135, 0.9709], ["O", 0.4141, 0.4881, 0.2492], ["O", 0.7364, 0.7611, 0.3007], ["O", 0.5541, 0.9519, 0.4825], ["O", 0.5571, 0.5092, 0.5495], ["O", 0.0096, 0.3064, 0.0375], ["Hf", 0.3069, 0.1716, 0.3279], ["Hf", 0.0359, 0.5126, 0.6397], ["O", 0.4708, 0.3817, 0.0461], ["O", 0.5137, 0.2051, 0.7046], ["Sm", 0.3751, 0.6029, 0.5691], ["O", 0.593, 0.4361, 0.804], ["O", 0.6881, 0.6652, 0.8663], ["O", 0.8969, 0.7853, 0.8204], ["O", 0.6332, 0.3108, 0.3963], ["O", 0.1174, 0.9089, 0.4679], ["O", 0.8905, 0.1769, 0.5218], ["O", 0.7376, 0.7127, 0.5884], ["O", 0.7947, 0.4494, 0.9506], ["O", 0.2376, 0.3998, 0.9428], ["O", 0.9025, 0.6247, 0.0765], ["O", 0.5834, 0.988, 0.9894], ["O", 0.9824, 0.6844, 0.5887], ["O", 0.0624, 0.8725, 0.1214], ["O", 0.178, 0.8929, 0.802], ["O", 0.6847, 0.1943, 0.9006], ["O", 0.484, 0.7128, 0.3701], ["Hf", 0.5712, 0.3455, 0.224], ["Hf", 0.2439, 0.2643, 0.6026], ["O", 0.71, 0.252, 0.1497], ["O", 0.4549, 0.8851, 0.2048], ["O", 0.0067, 0.0299, 0.2994], ["Hf", 0.975, 0.024, 0.4911], ["O", 0.1185, 0.1003, 0.9346], ["Hf", 0.4144, 0.0203, 0.0885], ["Hf", 0.0764, 0.6763, 0.1487], ["Sm", 0.1294, 0.8059, 0.6358], ["Hf", 0.7673, 0.3369, 0.8016], ["O", 0.2337, 0.7476, 0.2543], ["O", 0.5094, 0.6917, 0.0698], ["O", 0.0366, 0.4922, 0.8401], ["O", 0.6915, 0.9924, 0.2197], ["Hf", 0.8193, 0.8587, 0.6663], ["O", 0.9156, 0.2424, 0.8078], ["O", 0.3148, 0.0013, 0.3897], ["Sm", 0.4183, 0.3332, 0.8485], ["Hf", 0.3917, 0.9509, 0.5574], ["O", 0.0833, 0.7, 0.9527]]}, "structure_after_r2scan": {"lattice_angstrom": [[10.964, -0.038, 0.09], [-0.038, 11.154, 0.114], [0.09, 0.114, 10.989]], "sites_fractional": [["O", 0.8678, 0.9175, 0.4698], ["O", 0.7235, 0.322, 0.6171], ["O", 0.2085, 0.294, 0.2323], ["O", 0.4127, 0.1408, 0.9293], ["Hf", 0.3882, 0.6862, 0.2151], ["O", 0.3961, 0.2592, 0.4623], ["O", 0.2466, 0.0591, 0.1791], ["Hf", 0.2748, 0.0523, 0.8249], ["Hf", 0.5725, 0.8689, 0.3336], ["O", 0.508, 0.699, 0.6954], ["O", 0.317, 0.8015, 0.5762], ["Hf", 0.7165, 0.0889, 0.0686], ["O", 0.6732, 0.4764, 0.1888], ["O", 0.3863, 0.595, 0.8777], ["O", 0.2452, 0.6084, 0.0809], ["Hf", 0.5395, 0.3366, 0.5657], ["O", 0.9868, 0.9693, 0.6633], ["O", 0.8831, 0.028, 0.0627], ["Hf", 0.1841, 0.9122, 0.2916], ["Sm", 0.0569, 0.1411, 0.1299], ["O", 0.0847, 0.4935, 0.2201], ["O", 0.9301, 0.291, 0.2973], ["Sm", 0.021, 0.9071, 0.9208], ["O", 0.193, 0.6031, 0.6969], ["Sm", 0.6021, 0.5393, 0.0044], ["Hf", 0.811, 0.2976, 0.4542], ["Sm", 0.8749, 0.4199, 0.1327], ["O", 0.8415, 0.5141, 0.7179], ["Hf", 0.2794, 0.4355, 0.1314], ["O", 0.1464, 0.2053, 0.4459], ["O", 0.9589, 0.7126, 0.2885], ["O", 0.459, 0.1753, 0.2116], ["O", 0.2689, 0.0847, 0.6303], ["Hf", 0.8922, 0.614, 0.8822], ["Hf", 0.0833, 0.375, 0.362], ["Sm", 0.8361, 0.6417, 0.4339], ["Sm", 0.4741, 0.7852, 0.8806], ["O", 0.378, 0.4027, 0.6457], ["Hf", 0.6548, 0.5999, 0.6978], ["O", 0.9295, 0.4405, 0.4732], ["O", 0.0791, 0.3248, 0.6687], ["Sm", 0.8697, 0.8945, 0.2562], ["Hf", 0.5772, 0.0789, 0.8117], ["Hf", 0.0763, 0.2905, 0.8616], ["Hf", 0.2071, 0.5808, 0.8853], ["O", 0.249, 0.2397, 0.7859], ["O", 0.1769, 0.4486, 0.4978], ["O", 0.7047, 0.9778, 0.7401], ["O", 0.4399, 0.9654, 0.7512], ["O", 0.3329, 0.9206, 0.9709], ["O", 0.3848, 0.5053, 0.2583], ["O", 0.7165, 0.7693, 0.3253], ["O", 0.5523, 0.951, 0.4878], ["O", 0.5793, 0.515, 0.5488], ["O", 0.0126, 0.3092, 0.0349], ["Hf", 0.3146, 0.1701, 0.3297], ["Hf", 0.0379, 0.5029, 0.6354], ["O", 0.4571, 0.3853, 0.0671], ["O", 0.5176, 0.2118, 0.7029], ["Sm", 0.3856, 0.6112, 0.5577], ["O", 0.5974, 0.4426, 0.8044], ["O", 0.6984, 0.6679, 0.8678], ["O", 0.9101, 0.7817, 0.7922], ["O", 0.6332, 0.3074, 0.3958], ["O", 0.1217, 0.8965, 0.4606], ["O", 0.8725, 0.1533, 0.5134], ["O", 0.7465, 0.726, 0.5979], ["O", 0.7948, 0.4507, 0.9459], ["O", 0.231, 0.4067, 0.9499], ["O", 0.9058, 0.6165, 0.0679], ["O", 0.583, 0.9878, 0.9865], ["O", 0.9934, 0.6596, 0.5597], ["O", 0.0656, 0.8663, 0.1298], ["O", 0.1814, 0.9009, 0.7997], ["O", 0.6798, 0.1992, 0.9044], ["O", 0.4658, 0.7159, 0.3746], ["Hf", 0.5728, 0.3309, 0.2207], ["Hf", 0.2441, 0.2767, 0.6001], ["O", 0.7124, 0.2468, 0.1494], ["O", 0.4313, 0.8836, 0.2071], ["O", 0.0268, 0.0283, 0.3035], ["Hf", 0.0098, 0.042, 0.4938], ["O", 0.118, 0.1051, 0.9294], ["Hf", 0.4138, 0.0222, 0.0855], ["Hf", 0.0706, 0.6786, 0.1463], ["Sm", 0.1193, 0.7973, 0.6382], ["Hf", 0.7662, 0.34, 0.8017], ["O", 0.2176, 0.7398, 0.2667], ["O", 0.5037, 0.6987, 0.0732], ["O", 0.0373, 0.4907, 0.8352], ["O", 0.677, 0.99, 0.22], ["Hf", 0.8217, 0.8808, 0.6504], ["O", 0.9113, 0.2442, 0.8169], ["O", 0.3208, 0.0039, 0.3945], ["Sm", 0.417, 0.3418, 0.8561], ["Hf", 0.39, 0.9573, 0.567], ["O", 0.0779, 0.7005, 0.9425]]}, "run_times": ["r²SCAN and HSE06 on the channel's crystal in our DFT code (8 atoms): 8 s on 16 vCPUs (Intel Xeon).", "melt, quench and vibrations of the glass with PET-MAD, 6 runs (97 atoms): 1,700 to 1,896 s each on 4 vCPUs (AMD EPYC).", "r²SCAN relaxation of the glass in our DFT code, 6 runs (97 atoms): 146 to 876 s each on 16 vCPUs (AMD EPYC, Intel Xeon).", "levels of the glass in our DFT code, once with HSE06 and twice with dielectric-dependent PBE0, 6 runs (97 atoms): 410 to 712 s each on 16 vCPUs (AMD EPYC, Intel Xeon).", "melt and quench of the insulator on the channel with PET-MAD, 10 runs (274 atoms): 766 to 1,724 s each on 16 vCPUs (AMD EPYC, Intel Xeon).", "r²SCAN relaxation of the stack in our DFT code, 10 runs (370 atoms): 280 to 985 s each on 16 vCPUs (Intel Xeon)."]}